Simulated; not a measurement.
{"material": "amorphous SiO₂/largely crystalline HfO₂ with an oxide layer of 75% Mo and 25% Dy", "family": "dipole layers between amorphous silica and largely crystalline hafnia", "design": {"dopant": "Mo", "codopant": "Dy", "share": 25}, "added_cations_1e14_per_cm2": {"Dy": 1.81, "Mo": 5.44}, "method": "Learned potentials made this structure. NEP89 quenched the two films, and PET-MAD relaxed them, and then, with every mass set to 25 u, melted the middle of the stack at 5000 K, held it at 3200 K for 4.5 ps, cooled it to 1400 K in 9 ps and then to 100 K, and relaxed it. r²SCAN in our DFT code at 500 eV (PAW, Γ point, dipole correction) then relaxed it for up to 12 steps, towards 0.12 eV/Å. Atoms tagged 0 stayed where the potentials put them, and those tagged 2 moved as one body. The undoped stacks' and crystalline oxides' values were calculated beforehand in our DFT code, with the same PAW files. A threshold shift is the vacuum step of a blank, which is the same stack with a layer of HfO₂, less this stack's. The learned potential is poor for open 4f shells, so it melted Y in place of Dy, and only the DFT relaxation tells the two apart. There Dy is trivalent, with its 4f electrons held in the core, so their levels are left out of the gap.", "check_against_measurements": "This method missed its check: for six elements, differences between mean shifts were 0.32 V off, where 0.25 was allowed and predicting no change gives 0.44. That supports a large change's direction, and not its size. The other quantities are unchecked. Measured with Dy alone, in other stacks: about −0.25 V from a 1 nm cap, of which an unknown share reached the interface (Van Elshocht et al., Journal of Vacuum Science and Technology B 27, 209, 2009). No measured shift was compared for Mo.", "limits": "There is no silicon channel, gate metal or fixed charge, and the layer was put at the interface by hand. The potentials have no explicit long-range electrostatics. PET-MAD's energies favour large dipoles more than r²SCAN's do, so it probably exaggerates differences between layers. The slab's free faces can set its gap. The melt's height is fixed by an assumed volume for each oxide, which the added thickness mostly repeats.", "note": "This is one small glass. Its step scatters from glass to glass by 0.6 to 1.2 V, depending on the layer, so only the mean of many is a prediction. A state's shares are as our DFT code divides it among the atoms, and another division would give other shares.", "caution": "Some of these results are doubtful; see the notes after them.", "zero_of_the_shifts": "The blank only adds HfO₂ to HfO₂, which should shift nothing, yet its vacuum step lies 0.26 ± 0.05 V from that of the stack with no layer, for an unknown cause. So the zero of these shifts is unsure by about that much, and those from the blank were mostly more negative than the measured ones. This layer's mean shift is negative from the blank and positive from the stack with no layer, so the calculation doesn't show which way it moves a threshold.", "threshold_shift_of_all_cells_V": {"mean": -0.153, "standard_error": 0.077, "cells": 123, "mean_from_the_stack_with_no_layer": 0.105}, "r2SCAN": {"vacuum_step_hafnia_less_silica_eV": -1.038, "slab_gap_eV": 2.395, "highest_filled_state_shares": {"O": 0.94, "Si": 0.0, "Hf": 0.06, "Dy": 0.0, "Mo": 0.0}, "lowest_empty_state_shares": {"O": 0.39, "Si": 0.0, "Hf": 0.04, "Dy": 0.0, "Mo": 0.58}, "threshold_shift_V": -0.064, "largest_force_left_eV_per_angstrom": 0.063, "dopants": {"Dy": {"effective_coordination_number": 5.97, "oxygen_bond_angstrom": 2.294, "share_of_its_oxygens_on_Si": 0.15, "share_of_its_oxygens_on_Hf": 0.54}, "Mo": {"effective_coordination_number": 3.91, "oxygen_bond_angstrom": 1.777, "share_of_its_oxygens_on_Si": 0.0, "share_of_its_oxygens_on_Hf": 0.58}}, "Si_O_Si_bridges": 47, "oxygens_on_one_Si": 2, "O_O_bonds": 0}, "structure_from_the_learned_potentials": {"cell_angstrom": [10.5, 10.5, 30.0], "elements": "O Si O Si O O Si Si O Si O Si O O O O Si O O O O Si Si O O O Si O O O O O Si O O O O Si O O O O Si O O Si Si Si O O O Si O O Si O O O O O O Si Si O O O O O Si Si Si Si O O O O O Hf O Hf O Hf O O O O Hf O O O Hf O O O Hf Hf O O O O O Hf O O O Hf O O O O O Hf Hf Hf Hf Hf Hf O O Hf O O O O Hf Hf O Hf O O Hf O Hf O O O O Hf Hf Hf O O O O O O Dy O Mo O O O O Mo O Mo O O O O O O Mo Mo Dy O O O Mo O O O O", "tags": "11000111100000111010100001100110101010001001010000001100100111111111110012121112111122121221121111122122122212211212212221221212222211112212121111111111111111111111111111111", "positions_angstrom": [[2.501, 10.478, 12.92], [6.92, 2.174, 11.061], [5.775, 4.204, 5.361], [0.482, 7.724, 6.004], [7.397, 4.171, 7.371], [3.037, 3.743, 9.751], [5.524, 10.326, 10.638], [4.423, 7.807, 11.518], [7.036, 3.588, 11.864], [7.151, 4.893, 5.924], [1.87, 5.605, 8.239], [2.647, 4.184, 8.25], [4.549, 8.046, 6.262], [10.038, 4.964, 7.235], [6.818, 2.463, 9.457], [7.388, 5.238, 9.957], [6.481, 6.516, 9.593], [0.224, 9.252, 5.46], [7.617, 7.676, 9.514], [6.677, 8.81, 7.375], [5.637, 1.234, 11.505], [1.114, 0.074, 5.912], [10.056, 5.0, 5.604], [2.691, 8.866, 8.165], [0.391, 0.531, 7.28], [1.269, 6.328, 12.44], [2.57, 3.674, 11.29], [0.072, 7.45, 7.58], [1.223, 1.496, 5.131], [10.472, 6.054, 9.86], [0.318, 1.418, 11.914], [8.544, 4.627, 5.1], [2.933, 9.47, 9.631], [0.797, 4.043, 5.124], [1.857, 10.472, 10.306], [3.434, 2.932, 5.415], [6.855, 10.119, 9.759], [5.918, 7.465, 6.893], [4.088, 4.281, 7.514], [10.306, 6.548, 5.122], [3.821, 7.195, 12.855], [8.363, 1.619, 7.465], [0.286, 5.98, 8.26], [1.009, 4.084, 11.295], [2.669, 10.062, 5.966], [8.21, 4.476, 11.119], [9.507, 0.617, 8.088], [7.537, 9.067, 8.72], [5.611, 6.534, 8.185], [2.092, 7.518, 5.952], [8.942, 9.605, 8.192], [4.738, 3.371, 6.318], [9.216, 3.341, 10.499], [9.955, 1.118, 9.526], [7.131, 2.637, 7.855], [1.788, 3.089, 7.377], [9.25, 5.379, 11.989], [5.706, 2.26, 7.088], [6.842, 6.506, 5.956], [2.249, 7.646, 17.056], [5.243, 9.219, 11.807], [9.614, 1.802, 10.913], [2.758, 5.995, 13.138], [5.439, 6.78, 10.798], [3.315, 4.685, 12.307], [4.314, 10.345, 9.589], [8.199, 1.269, 11.513], [3.181, 8.165, 10.553], [1.819, 0.784, 11.739], [0.276, 5.532, 11.395], [1.808, 2.898, 5.74], [3.081, 8.616, 6.6], [1.773, 5.556, 21.259], [1.873, 9.017, 24.896], [8.692, 2.772, 20.692], [5.374, 9.015, 24.892], [5.247, 0.246, 21.184], [0.073, 6.54, 20.8], [10.405, 8.75, 18.283], [3.624, 2.618, 24.458], [1.415, 7.995, 20.425], [3.428, 1.721, 20.858], [3.16, 1.725, 18.781], [4.68, 7.496, 17.063], [3.626, 4.087, 23.067], [7.126, 4.086, 23.076], [5.382, 4.406, 19.284], [1.882, 6.574, 24.841], [5.589, 7.963, 20.837], [0.123, 4.09, 23.08], [7.123, 2.613, 24.463], [7.117, 0.352, 19.361], [8.918, 3.887, 17.545], [8.873, 6.573, 24.848], [0.112, 7.267, 16.96], [10.492, 1.906, 20.84], [0.448, 3.421, 19.417], [8.838, 0.225, 21.244], [4.9, 2.986, 14.617], [1.877, 3.766, 24.888], [7.128, 1.361, 22.877], [1.616, 9.625, 19.327], [3.632, 6.615, 22.882], [0.116, 1.364, 22.882], [5.502, 5.37, 21.109], [5.376, 5.204, 23.364], [0.121, 9.336, 23.082], [7.127, 6.614, 22.886], [1.097, 5.357, 16.803], [3.622, 9.335, 23.076], [8.872, 3.765, 24.896], [6.843, 6.962, 17.203], [3.28, 5.913, 16.68], [3.625, 7.866, 24.469], [8.852, 9.694, 19.366], [0.123, 7.869, 24.476], [8.874, 5.206, 23.372], [1.857, 2.705, 21.259], [5.375, 1.322, 24.828], [7.124, 7.866, 24.472], [3.623, 1.36, 22.876], [0.868, 2.638, 16.996], [7.126, 9.333, 23.078], [5.375, 6.571, 24.842], [5.518, 9.498, 19.58], [0.122, 2.618, 24.466], [7.116, 8.336, 18.722], [5.375, 10.449, 23.359], [0.126, 6.616, 22.89], [8.872, 9.017, 24.9], [1.872, 10.453, 23.365], [5.371, 3.763, 24.889], [7.242, 6.765, 20.694], [3.016, 1.433, 15.599], [8.69, 10.179, 14.325], [8.924, 8.03, 20.565], [1.872, 1.326, 24.833], [8.872, 10.453, 23.366], [7.116, 1.656, 20.85], [1.877, 5.206, 23.366], [8.818, 5.532, 21.282], [8.87, 1.322, 24.839], [3.312, 3.768, 16.858], [2.094, 0.129, 21.072], [10.306, 5.988, 18.817], [2.267, 10.203, 17.402], [4.218, 0.882, 13.843], [3.899, 9.46, 15.173], [10.482, 4.293, 17.984], [7.536, 3.527, 15.295], [6.211, 0.81, 15.221], [8.236, 7.492, 13.458], [3.806, 5.497, 18.798], [3.692, 9.141, 16.857], [5.874, 3.114, 17.637], [7.485, 10.203, 15.712], [5.582, 5.428, 16.222], [5.333, 2.731, 20.446], [10.273, 8.846, 12.201], [6.816, 8.586, 15.805], [0.039, 0.511, 19.382], [5.053, 10.071, 17.557], [9.522, 8.561, 13.696], [5.963, 3.631, 15.876], [3.478, 6.912, 20.631], [0.119, 8.019, 15.063], [6.868, 5.722, 18.888], [2.834, 5.816, 14.73], [2.566, 2.189, 17.101], [8.695, 6.773, 16.697], [8.383, 0.005, 17.171], [3.585, 8.902, 19.304], [2.806, 2.146, 11.776]]}, "structure_after_r2SCAN": {"cell_angstrom": [10.5, 10.5, 30.0], "elements": "O Si O Si O O Si Si O Si O Si O O O O Si O O O O Si Si O O O Si O O O O O Si O O O O Si O O O O Si O O Si Si Si O O O Si O O Si O O O O O O Si Si O O O O O Si Si Si Si O O O O O Hf O Hf O Hf O O O O Hf O O O Hf O O O Hf Hf O O O O O Hf O O O Hf O O O O O Hf Hf Hf Hf Hf Hf O O Hf O O O O Hf Hf O Hf O O Hf O Hf O O O O Hf Hf Hf O O O O O O Dy O Mo O O O O Mo O Mo O O O O O O Mo Mo Dy O O O Mo O O O O", "tags": "11000111100000111010100001100110101010001001010000001100100111111111110012121112111122121221121111122122122212211212212221221212222211112212121111111111111111111111111111111", "positions_angstrom": [[2.239, 10.284, 12.708], [6.82, 2.198, 11.051], [5.775, 4.204, 5.361], [0.482, 7.724, 6.004], [7.397, 4.171, 7.371], [2.986, 3.673, 9.736], [5.464, 10.335, 10.637], [4.346, 7.839, 11.527], [6.945, 3.596, 11.876], [7.151, 4.893, 5.924], [1.87, 5.605, 8.239], [2.647, 4.184, 8.25], [4.549, 8.046, 6.262], [10.038, 4.964, 7.235], [6.778, 2.476, 9.444], [7.303, 5.252, 9.997], [6.45, 6.55, 9.604], [0.224, 9.252, 5.46], [7.623, 7.668, 9.499], [6.677, 8.81, 7.375], [5.542, 1.26, 11.456], [1.114, 0.074, 5.912], [10.056, 5.0, 5.604], [2.691, 8.866, 8.165], [0.391, 0.531, 7.28], [1.219, 6.36, 12.254], [2.48, 3.609, 11.262], [0.072, 7.45, 7.58], [1.223, 1.496, 5.131], [10.38, 6.009, 9.82], [0.178, 1.392, 11.894], [8.544, 4.627, 5.1], [2.87, 9.494, 9.617], [0.797, 4.043, 5.124], [1.724, 10.507, 10.14], [3.434, 2.932, 5.415], [6.793, 10.081, 9.761], [5.918, 7.465, 6.893], [4.088, 4.281, 7.514], [10.306, 6.548, 5.122], [3.761, 7.136, 12.832], [8.363, 1.619, 7.465], [0.286, 5.98, 8.26], [0.923, 4.036, 11.258], [2.669, 10.062, 5.966], [8.12, 4.488, 11.15], [9.507, 0.617, 8.088], [7.537, 9.067, 8.72], [5.611, 6.534, 8.185], [2.092, 7.518, 5.952], [8.942, 9.605, 8.192], [4.738, 3.371, 6.318], [9.113, 3.356, 10.509], [9.893, 1.16, 9.518], [7.131, 2.637, 7.855], [1.788, 3.089, 7.377], [9.199, 5.369, 11.997], [5.706, 2.26, 7.088], [6.842, 6.506, 5.956], [1.539, 7.515, 16.827], [5.146, 9.259, 11.835], [9.491, 1.815, 10.901], [2.641, 5.971, 13.006], [5.379, 6.869, 10.763], [3.238, 4.649, 12.23], [4.244, 10.369, 9.605], [8.087, 1.274, 11.496], [3.097, 8.216, 10.578], [1.633, 0.726, 11.61], [0.198, 5.493, 11.337], [1.808, 2.898, 5.74], [3.081, 8.616, 6.6], [0.97, 5.412, 20.973], [1.048, 8.868, 24.612], [7.878, 2.625, 20.413], [4.548, 8.866, 24.608], [4.443, 0.106, 20.904], [-0.709, 6.402, 20.52], [9.672, 8.599, 18.013], [2.799, 2.468, 24.174], [0.641, 7.86, 20.149], [2.606, 1.599, 20.59], [2.321, 1.543, 18.523], [3.993, 7.369, 16.836], [2.801, 3.938, 22.784], [6.301, 3.936, 22.793], [4.652, 4.275, 19.055], [1.057, 6.425, 24.557], [4.796, 7.818, 20.566], [-0.702, 3.94, 22.796], [6.298, 2.464, 24.179], [6.341, 0.203, 19.087], [8.209, 3.825, 17.21], [8.048, 6.424, 24.564], [-0.582, 7.112, 16.714], [9.678, 1.753, 20.567], [-0.354, 3.205, 19.079], [8.034, 0.083, 20.968], [4.285, 2.885, 14.45], [1.052, 3.616, 24.604], [6.302, 1.211, 22.593], [0.853, 9.49, 19.042], [2.807, 6.466, 22.598], [-0.709, 1.214, 22.598], [4.714, 5.224, 20.848], [4.551, 5.055, 23.081], [-0.704, 9.186, 22.799], [6.301, 6.464, 22.602], [0.44, 5.207, 16.51], [2.797, 9.186, 22.792], [8.046, 3.615, 24.612], [6.141, 6.843, 16.966], [2.592, 5.782, 16.527], [2.8, 7.717, 24.185], [8.083, 9.549, 19.109], [-0.702, 7.719, 24.192], [8.049, 5.056, 23.088], [1.034, 2.575, 20.982], [4.55, 1.172, 24.544], [6.299, 7.716, 24.188], [2.797, 1.211, 22.593], [0.158, 2.517, 16.63], [6.301, 9.183, 22.794], [4.55, 6.422, 24.558], [4.738, 9.358, 19.323], [-0.703, 2.468, 24.182], [6.358, 8.208, 18.472], [4.55, 10.3, 23.075], [-0.699, 6.467, 22.607], [8.046, 8.867, 24.616], [1.047, 10.303, 23.081], [4.546, 3.614, 24.605], [6.465, 6.638, 20.436], [2.356, 1.31, 15.302], [8.178, 10.021, 14.116], [8.154, 7.879, 20.291], [1.047, 1.176, 24.549], [8.047, 10.303, 23.082], [6.303, 1.508, 20.568], [1.052, 5.056, 23.082], [8.024, 5.393, 20.993], [8.045, 1.173, 24.555], [2.645, 3.589, 16.682], [1.285, -0.007, 20.799], [9.623, 5.83, 18.515], [1.537, 10.084, 17.09], [3.801, 0.803, 13.73], [3.284, 9.341, 14.953], [9.786, 4.137, 17.665], [6.926, 3.385, 15.04], [5.707, 0.727, 15.032], [7.67, 7.426, 13.014], [3.078, 5.365, 18.576], [2.98, 9.016, 16.614], [5.264, 2.975, 17.434], [6.931, 10.048, 15.467], [4.989, 5.291, 16.011], [4.524, 2.592, 20.183], [9.855, 8.743, 11.984], [6.167, 8.481, 15.533], [-0.745, 0.358, 19.116], [4.311, 9.981, 17.323], [8.982, 8.426, 13.403], [5.38, 3.509, 15.688], [2.685, 6.782, 20.367], [-0.505, 7.769, 14.768], [6.126, 5.596, 18.643], [2.464, 5.727, 14.564], [1.841, 2.023, 16.805], [7.991, 6.688, 16.421], [7.75, -0.172, 16.965], [2.811, 8.764, 19.02], [2.659, 2.068, 11.764]]}, "notes_on_the_results": {"known_limit": "Where our DFT code holds a lanthanide's 4f shell in the core, it uses pslibrary's PAW files with an added f projector. That projector was set by agreement with VASP, so a repeat in VASP isn't wholly independent. "}, "run_times": ["melt and quench of 2 cells with the learned potential PET-MAD, 64 runs (173 atoms): 3,286 to 8,444 s each on 4 vCPUs (AMD EPYC, Intel Xeon).", "r²SCAN relaxation in our DFT code, 126 runs (173 atoms): 131 to 970 s each on 16 vCPUs (AMD EPYC, Intel Xeon).", "HSE06 single point in our DFT code, 4 runs (173 atoms): 811 to 1,374 s each on 16 vCPUs (AMD EPYC, Intel Xeon)."]}